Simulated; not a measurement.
{"property": "formation energy and charge levels of a defect in a 2D semiconductor or insulator", "host": "monolayer WTe₂ (2H)", "formula": "WTe2", "defect": "Zr on a site of W", "symbol": "Zr_W", "series": ["Atoms on a site of W, in monolayer WTe₂, with what is put in changing", "Monolayers with Zr on the site of a cation, with the host changing"], "method": "Plane-wave PAW DFT in our DFT code, on a free-standing monolayer that repeats only in its plane, with no symmetry and no vibrations. r²SCAN+rVV10 made 63 rough relaxations in a cell of 36 sites at one k-point, from different sites, remade bonds, random moves and net spins, and from the lowest neutral shapes among 120 relaxations in the learned potential PET-MAD and in another. r²SCAN+rVV10 relaxed the lowest few at each charge in the main cell of 108 sites at Γ, and HSE06, which has no dispersion here, relaxed the lowest few of those, and each charge's shape at the next. r²SCAN+rVV10 also tried HSE06's lowest. rev-vdW-DF2 relaxed only r²SCAN+rVV10's lowest, or failing that HSE06's. Each of these three functionals has its own lattice, which is held. Forces were brought under 0.025 eV/Å. The charges from −2 to +2 were tried. The screened hybrid is a single point on HSE06's structure. It is r²SCAN with a share of exact exchange that follows the sheet's calculated screening, from 5% at short range to 100% at long range. Spin–orbit coupling is only in the values that name it, which are single points with any moment along the normal. Each listed charge's lowest state in the main cell was tested by our DFT code's search for lower electronic states. A charged cell is corrected to a lone defect by our own form of the dielectric-slab correction (after Komsa and others, Phys. Rev. X 4, 031044), with r²SCAN+rVV10's static polarisabilities and the far atoms' potentials.", "lab_check_and_known_error": "This kind missed its lab check for levels, sites and ionisation energies, and passed it for the type of doping. The levels were measured by tunnelling in Mo and W dichalcogenides on substrates, while these sheets are free, and are themselves uncertain by 0.1 to 0.35 eV. With spin–orbit shifts added, HSE06's one-electron levels missed 21 measured depths by 0.30 eV on average (14% of the gap, against a mark of 10%), mostly by being shallower, and ordered 87% of clearly different pairs rightly. Its charge transition levels missed 12 by 0.29 eV (15%), the screened hybrid's by 0.27 (14%), and both ordered only 55% rightly. HSE06 had the measured type of doping in 24 of 26 cases, and the site, shape or spin in 10 of 14, some of them measured on thicker crystals, and two hosts' ionisation energies missed by 3% on average. Before doubtful measurements were set aside those were 25 of 29, 10 of 15 and, for three hosts, 6%. No formation energy was checked against a measurement. In r²SCAN+rVV10, and mostly in Mo and W dichalcogenides, a cell about twice as large moved formation energies and levels by 0.02 eV on average (under 1% of the mean energy or gap), though a shallow carrier's can move by 0.2. In that functional VASP repeated 49 formation energies to 0.02 eV on average (0.7% of their mean size), and 99 levels to under 0.01 eV (0.3% of the gap). In 59 cases from across this kind, a search with three times the starts found an HSE06 state that was over 0.1 eV lower (4% of a typical gap) at 10 of 195 charges, by up to 0.85 eV, though at none in a Mo or W dichalcogenide.", "definitions": "A defect counts as named while its guests stay near their sites and no other atom leaves its own by most of a bond. Other defects of the same atoms, such as swaps, weren't searched in full. Charge transition levels are thermodynamic, between the lowest shapes and spins found at each charge, and include the weakly screened energy of charging a sheet in vacuum. Of the band gaps, only the screened hybrid's and G₀W₀'s have that energy too, so a level just beyond another method's edge (a negative depth) can be inside a free sheet's gap. The screened hybrid's depths can be a few tenths of an eV too large, as its gap is mostly wider than G₀W₀'s and lacks spin–orbit coupling. A substrate or a dielectric would narrow the gap, and make donors and acceptors shallower. A carrier spreads over the cell if its mean weight on the outer half of the atoms is over 60% of that on all. A charge that is only such a carrier isn't counted, and a method that doesn't hold a charge has no value for its levels. A defect that is positive at mid-gap acts as a donor, and one that is negative as an acceptor, while a neutral one may still be a deep trap. There two charges are given where a level lies within 0.1 eV, and a neutral defect's spread carrier counts as given up. The screening length is 2π times the in-plane polarisability. One-electron levels are Kohn–Sham eigenvalues above that method's valence band, aligned by the far atoms with no charge correction. They're among the ten bands on either side of the last filled one, less those that spread over the cell. Without spin or spin–orbit coupling each holds two electrons. HSE06's solid reservoirs have r²SCAN+rVV10's cells, which are scaled to its own minimum unless they hold layers, chains or molecules. In a limit that is rich in one of the host's elements, the monolayer sets the other's, and no further compound is considered. A method in which the monolayer is unstable against its elements has no such limits. Heights count from the bent sheet, and nearest atoms are in Å from the defect's middle, with z along the normal. Moments are Hirshfeld's. A small v is a vacancy.", "notes": ["This semiconducting 2H form of WTe₂ is metastable. In r²SCAN+rVV10 the 1T′ monolayer is 0.12 eV lower for each formula unit.", "Zr_W(+1) is counted, in r²SCAN+rVV10 and the runs that start from it, with a net spin of 1 μB.", "Zr_W(+1) has another spin within 0.05 eV in HSE06, so its spin is undecided.", "Zr_W(0) has another spin within 0.05 eV in HSE06, so its spin is undecided.", "Zr_W(0) ended with other moments in r²SCAN+rVV10 with spin–orbit coupling than it started with.", "At the charge +2, HSE06 didn't hold a further hole at the defect.", "In the screened hybrid the charge +1 is stable over less than 0.15 eV, which is within the method's error."], "host_values": {"lattice_constants_Å": {"HSE06": [3.52], "r²SCAN+rVV10": [3.538], "rev-vdW-DF2": [3.541]}, "bonds_in_HSE06_Å": {"W–Te": [2.71]}, "band_gap_eV": {"HSE06": 1.53, "screened hybrid": 1.9, "r²SCAN+rVV10": 1.18, "rev-vdW-DF2": 1.1, "r²SCAN+rVV10 with spin–orbit coupling": 0.86, "G₀W₀ from r²SCAN, on HSE06's structure": 1.71}, "valence_band_from_the_vacuum_eV": {"HSE06": -5.0, "screened hybrid": -5.2, "r²SCAN+rVV10": -4.88, "rev-vdW-DF2": -4.9, "r²SCAN+rVV10 with spin–orbit coupling": -4.59}, "static_screening_length_in_r²SCAN+rVV10_Å": 61.4, "carriers_trapped_by_the_perfect_sheet": {"about": "In the same cells and methods, the sheet with no defect was searched for a pair of holes or of electrons that traps itself, from joined atoms and broken bonds, and in HSE06 for a single carrier, from a few distortions. A positive depth means that they are lower trapped than in the band, and a negative one that the state is metastable. No barrier to trapping was calculated, and none of this was checked against a measurement.", "states": [{"carriers": "an electron", "structure_in_HSE06": "No bond is made or broken. The largest moment is 0.49 μB, on W.", "transition": "(0/-1)", "below_the_conduction_band_eV": {"HSE06": -0.28, "screened hybrid": -0.08}}]}, "formation_energy_eV_per_formula_unit": {"HSE06": -0.39, "r²SCAN+rVV10": 0.01, "rev-vdW-DF2": 0.06}}, "formation_energy_when_neutral_eV": {"from hcp Zr and bcc W": {"HSE06": -1.61, "r²SCAN+rVV10": -1.76, "rev-vdW-DF2": -1.48}, "on the two limits": "They are lower bounds, since a guest's own compounds with the host's elements may form first, which can raise them by several eV.", "W-rich, with Zr from hcp Zr": {"HSE06": -1.61}, "Te-rich, with Zr from hcp Zr": {"HSE06": -2.0}}, "charge_with_the_Fermi_level_at_mid_gap": {"HSE06": "-1", "screened hybrid": "-1", "r²SCAN+rVV10": "-1", "rev-vdW-DF2": "-1"}, "charges_stable_within_the_gap": {"HSE06": [0, -1, -2], "screened hybrid": [1, 0, -1, -2]}, "charge_transition_levels": [{"transition": "(+1/0)", "caution": "Some of these results are doubtful; see the notes after them.", "from_the_vacuum_eV": {"HSE06": -5.1, "screened hybrid": -5.08, "r²SCAN+rVV10": -5.05}, "above_the_valence_band_eV": {"HSE06": -0.1, "screened hybrid": 0.12, "r²SCAN+rVV10": -0.17}, "below_the_conduction_band_eV": {"HSE06": 1.63, "screened hybrid": 1.78, "r²SCAN+rVV10": 1.35}, "notes_on_the_results": {"caution": ["At the charge +1, r²SCAN+rVV10 has another shape or spin than HSE06, and rev-vdW-DF2 starts from that."]}}, {"transition": "(0/-1)", "from_the_vacuum_eV": {"HSE06": -4.46, "screened hybrid": -4.45, "r²SCAN+rVV10": -4.46, "rev-vdW-DF2": -4.5, "r²SCAN+rVV10 with spin–orbit coupling": -4.24}, "above_the_valence_band_eV": {"HSE06": 0.53, "screened hybrid": 0.75, "r²SCAN+rVV10": 0.42, "rev-vdW-DF2": 0.4, "r²SCAN+rVV10 with spin–orbit coupling": 0.35}, "below_the_conduction_band_eV": {"HSE06": 0.99, "screened hybrid": 1.15, "r²SCAN+rVV10": 0.76, "rev-vdW-DF2": 0.7, "r²SCAN+rVV10 with spin–orbit coupling": 0.51}}, {"transition": "(-1/-2)", "from_the_vacuum_eV": {"HSE06": -3.76, "screened hybrid": -3.75, "r²SCAN+rVV10": -3.77, "rev-vdW-DF2": -3.83, "r²SCAN+rVV10 with spin–orbit coupling": -3.66}, "above_the_valence_band_eV": {"HSE06": 1.23, "screened hybrid": 1.45, "r²SCAN+rVV10": 1.1, "rev-vdW-DF2": 1.07, "r²SCAN+rVV10 with spin–orbit coupling": 0.93}, "below_the_conduction_band_eV": {"HSE06": 0.29, "screened hybrid": 0.45, "r²SCAN+rVV10": 0.07, "rev-vdW-DF2": 0.03, "r²SCAN+rVV10 with spin–orbit coupling": -0.08}}], "agreement_of_the_methods": "HSE06, r²SCAN+rVV10 and rev-vdW-DF2 agree on the sign of the formation energy from the elements, and span 0.28 eV, or 16% of the largest. HSE06, screened hybrid, r²SCAN+rVV10 and rev-vdW-DF2 agree on its charge at mid-gap. From the vacuum, the 3 functionals' (+1/0) levels span 0.05 eV, or 3% of HSE06's gap. From the vacuum, the 4 functionals' (0/-1) levels span 0.05 eV, or 3% of HSE06's gap. From the vacuum, the 4 functionals' (-1/-2) levels span 0.08 eV, or 5% of HSE06's gap.", "states": [{"charge": 1, "method": "HSE06", "net_spin_μB": 3, "structure": "One Zr lies on a site of W, with 6 Te at 2.84 Å and 6 W at 3.65 Å.", "largest_moments_μB": ["W 0.33", "W 0.33", "W 0.33", "W 0.33", "W 0.33", "W 0.33", "Zr 0.29"], "Bader_charges_e": ["Zr +1.62"], "one_electron_levels_in_the_gap_eV": {"HSE06": ["1.20: up, empty, 77% on W, 23% on Te", "0.42: down, empty, 55% on W, 32% on Te, 14% on Zr", "0.48 (×2): down, empty, 63% on W, 30% on Te, 8% on Zr"]}, "charge_correction_eV": 0.63, "nearest_atoms": ["Zr 0.00 0.00 0.00", "Te 0.00 2.17 -1.82", "Te 1.88 -1.09 -1.82", "Te -1.88 -1.09 -1.82", "Te 0.00 2.17 1.83", "Te 1.88 -1.09 1.83", "Te -1.88 -1.09 1.83", "W 3.64 -0.05 0.00", "W 1.87 -3.13 0.00", "W -1.87 -3.13 0.00", "W -3.65 -0.05 0.00", "W -1.78 3.19 0.00", "W 1.78 3.19 0.00"], "next_states_found": [{"higher_by_eV": {"HSE06": 0.0}, "net_spin_μB": 1, "structure": "One Zr lies on a site of W, with 6 Te at 2.83 Å and 6 W at 3.65 Å. Its moments are opposed (a broken-symmetry state), so this isn't a true gap between multiplets."}, {"higher_by_eV": {"HSE06": 0.07}, "net_spin_μB": 1, "structure": "One Zr lies 0.07 Å sideways from a site of W, with 6 Te at 2.82 (×4) and 2.87 (×2) Å and 6 W at 3.49 (×2), 3.63 (×2) and 3.74 (×2) Å."}]}, {"charge": 0, "method": "HSE06", "net_spin_μB": 2, "structure": "One Zr lies 0.05 Å sideways from a site of W, with 6 Te at 2.82 (×4) and 2.86 (×2) Å and 6 W at 3.52 (×2), 3.63 (×2) and 3.69 (×2) Å.", "largest_moments_μB": ["W 0.36", "W 0.36", "W 0.34", "W 0.34", "Zr 0.18", "W 0.06", "W 0.06"], "Bader_charges_e": ["Zr +1.61"], "one_electron_levels_in_the_gap_eV": {"HSE06": ["1.32: up, empty, 75% on W, 24% on Te", "0.51: down, empty, 58% on W, 31% on Te, 11% on Zr", "0.60: down, empty, 61% on W, 30% on Te, 8% on Zr"], "r²SCAN+rVV10 with spin–orbit coupling": ["0.12 (×2): empty"]}, "nearest_atoms": ["Zr 0.00 0.00 0.00", "Te -1.91 -1.10 1.81", "Te -1.91 -1.10 -1.81", "Te 1.82 -1.10 1.85", "Te 1.82 -1.10 -1.85", "Te -0.05 2.13 1.85", "Te -0.04 2.13 -1.85", "W 3.52 -0.01 0.00", "W 1.75 3.05 0.00", "W -1.79 3.16 0.00", "W 1.84 -3.13 0.00", "W -1.93 -3.15 0.00", "W -3.69 -0.09 0.00"], "next_states_found": [{"higher_by_eV": {"HSE06": 0.0}, "net_spin_μB": 0, "structure": "One Zr lies on a site of W, with 6 Te at 2.82 (×4) and 2.85 (×2) Å and 6 W at 3.52 (×2), 3.62 (×2) and 3.69 (×2) Å. Its moments are opposed (a broken-symmetry state), so this isn't a true gap between multiplets."}, {"higher_by_eV": {"HSE06": 0.06}, "net_spin_μB": 0, "structure": "One Zr lies 0.10 Å sideways from a site of W, with 6 Te at 2.78 (×2) and 2.85 (×4) Å and 6 W at 3.44 (×2), 3.57 (×2) and 3.75 (×2) Å."}]}, {"charge": -1, "method": "HSE06", "net_spin_μB": 1, "structure": "One Zr lies 0.06 Å sideways from a site of W, with 6 Te at 2.80 (×2) and 2.84 (×4) Å and 6 W at 3.51 (×2), 3.57 (×2) and 3.68 (×2) Å.", "largest_moments_μB": ["W 0.35", "W 0.34", "Zr 0.08"], "Bader_charges_e": ["Zr +1.59"], "one_electron_levels_in_the_gap_eV": {"HSE06": ["0.11: up, filled, 66% on W, 30% on Te", "0.00: down, filled, 62% on W, 30% on Te, 8% on Zr", "0.67: down, empty, 59% on W, 32% on Te, 9% on Zr"], "r²SCAN+rVV10 with spin–orbit coupling": ["0.19: empty"]}, "charge_correction_eV": 0.68, "nearest_atoms": ["Zr 0.00 0.00 0.01", "Te 1.81 -1.04 1.88", "Te 1.80 -1.04 -1.87", "Te -0.04 2.17 -1.83", "Te -1.90 -1.05 -1.83", "Te -0.04 2.17 1.84", "Te -1.90 -1.05 1.84", "W 1.73 -3.05 0.00", "W 3.51 0.02 0.00", "W 1.75 3.12 0.00", "W -1.83 -3.07 0.00", "W -1.78 3.22 0.00", "W -3.68 -0.07 0.00"]}, {"charge": -2, "method": "HSE06", "net_spin_μB": 0, "structure": "One Zr lies on a site of W, with 6 Te at 2.83 Å and 6 W at 3.57 Å.", "Bader_charges_e": ["Zr +1.57"], "one_electron_levels_in_the_gap_eV": {"HSE06": ["0.04: filled, 54% on W, 33% on Te, 13% on Zr", "0.22 (×2): filled, 65% on W, 29% on Te, 6% on Zr"], "r²SCAN+rVV10 with spin–orbit coupling": ["0.16 (×2): filled"]}, "charge_correction_eV": 2.71, "nearest_atoms": ["Zr 0.00 0.00 0.01", "Te 0.00 2.13 -1.85", "Te 1.85 -1.06 -1.85", "Te -1.85 -1.06 -1.85", "Te 0.00 2.13 1.86", "Te 1.85 -1.07 1.86", "Te -1.85 -1.07 1.86", "W 3.57 -0.02 0.00", "W 1.81 -3.08 0.00", "W -1.81 -3.08 0.00", "W -3.57 -0.02 0.00", "W -1.77 3.11 0.00", "W 1.77 3.11 0.00"]}], "run_times": ["r²SCAN+rVV10 single point in our DFT code (36 atoms): 15 s on 4 vCPUs (AMD EPYC).", "r²SCAN+rVV10 rough relaxations of the search, up to eight in turn, in our DFT code, 16 runs (36 atoms): 40 to 725 s each on 4 vCPUs (AMD EPYC, Intel Xeon).", "relaxations with a learned potential, and not DFT (36 atoms): 5 s on one shared H100.", "relaxations with the learned potential PET-MAD, and not DFT (36 atoms): 65 s on 16 vCPUs (AMD EPYC).", "r²SCAN+rVV10 single point in our DFT code, 6 runs (108 atoms): 37 to 88 s each on 16 vCPUs (AMD EPYC).", "r²SCAN+rVV10 relaxation in our DFT code, 9 runs (108 atoms): 49 to 257 s each on 16 vCPUs (AMD EPYC).", "HSE06 single point in our DFT code (108 atoms): 13 s on one H100.", "HSE06 relaxation in our DFT code, 10 runs (108 atoms): 19 to 33 s each on one H200.", "HSE06 relaxation in our DFT code, 4 runs (108 atoms): 13 to 48 s each on one H100.", "HSE06 search for a lower electronic state in our DFT code (108 atoms): 48 s on one H100.", "r²SCAN+rVV10 search for a lower electronic state in our DFT code, 5 runs (108 atoms): 267 to 1,050 s each on 16 vCPUs (AMD EPYC, Intel Xeon).", "screened hybrid single point in our DFT code (108 atoms): 33 s on one H200.", "screened hybrid single point with a search for a lower electronic state in our DFT code, 2 runs (108 atoms): 54 to 123 s each on one H100.", "rev-vdW-DF2 single point in our DFT code (108 atoms): 26 s on 16 vCPUs (AMD EPYC).", "rev-vdW-DF2 relaxation with a search for a lower electronic state in our DFT code, 4 runs (108 atoms): 49 to 213 s each on 16 vCPUs (AMD EPYC).", "r²SCAN+rVV10 spin–orbit single point in our DFT code (108 atoms): 17 s on one H200.", "r²SCAN+rVV10 spin–orbit single point with a search for a lower electronic state in our DFT code, 4 runs (108 atoms): 22 to 261 s each on one H200.", "HSE06 search for a lower electronic state in our DFT code, 3 runs (108 atoms): 47 to 57 s each on one H200.", "screened hybrid single point with a search for a lower electronic state in our DFT code, 2 runs (108 atoms): 132 to 138 s each on one H200."]}